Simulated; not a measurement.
{"formula": "Pd6Sn2Se", "space_group": "P-62m", "property": "Mössbauer parameters", "of": {"nucleus": "119Sn"}, "method": {"name": "r²SCAN", "program": "dft", "known_error": "In our tests its isomer shifts missed 27 measured ones by 0.12 mm/s on average, and its splittings were typically a quarter off, and too large for tin(II)."}, "notes": ["The parameters are for atoms at rest. Velocities are for the γ ray of 23.87 keV. The splitting has the sign of eQVzz, for the excited level's tabulated quadrupole moment Q of −132 mb (Stone, IAEA, INDC(NDS)-0833, 2021).", "The isomer shift is against CaSnO₃ or SnO₂, from the density at the nucleus by a straight line that is fitted to the measured shifts of 27 sites. How well it ranks similar crystals hasn't been tested.", "Spin–orbit coupling is left out, which can move the gradients at and beside Sn. In our tests it moved some heavy elements' by next to nothing, and Bi's in Bi₂Se₃ by over half."], "values": {"sites": {"Sn": {"isomer_shift_mm_per_s": 1.65, "quadrupole_splitting_mm_per_s": -1.4, "Vzz_1e21_V_per_m2": 16.8, "asymmetry": 0, "Vzz_axis": "along c"}}}, "structure": {"cell": {"a": 7.318, "c": 3.241}, "sites": [["Pd", "3f", 0.2822, 0, 0], ["Pd", "3g", 0.6206, 0, 0.5], ["Sn", "2c", "1/3", "2/3", 0], ["Se", "1b", 0, 0, 0.5]], "relaxed_in": "r²SCAN", "starting_structure": "a calculated one from the Alexandria database"}, "ground_state": {"method": "r²SCAN", "program": "dft", "energy_above_hull_meV_per_atom": 71, "magnetic_order": "none"}, "notes_on_the_results": {"notes": ["By Löwdin's projections, Sn's valence shell holds 1.36 s and 2.68 p electrons, of which the p orbital along the axis of Vzz holds 0.77 electrons, and the two across it 0.96 each on average. These counts move charge from anions to cations, so they compare only between sites with like neighbours, and to about 0.03 electron. In our tests an imbalance of under 0.2 electron followed the gradient poorly. In a few test crystals an s electron was worth about +3.6 mm/s of shift, and a p electron −0.4."]}, "run_times": {"this_property": ["r²SCAN single point with electric field gradients (9 atoms, 3,025 k-points): 24 s on 16 vCPUs (Intel Xeon).", "r²SCAN single point with electric field gradients (9 atoms, 1,620 k-points): 61 s on 4 vCPUs (Intel Xeon).", "r²SCAN single point (9 atoms, 735 k-points): 52 s on 4 vCPUs (Intel Xeon).", "Together these used 14 vCPU-minutes."]}}